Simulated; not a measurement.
{"formula": "TaVW6", "space_group": "P4/mmm", "property": "electric field gradients and quadrupole couplings", "method": {"name": "r²SCAN", "program": "dft", "known_error": "In our tests on 74 crystals, 83 quadrupole couplings of various elements lay typically 10% from the measured ones, and within 25% four times in five, though small ones can be far off."}, "notes": ["Spin–orbit coupling is left out, which can move the gradients at and beside Ta and W. In our tests it moved some heavy elements' by next to nothing, and Bi's in Bi₂Se₃ by over half."], "caution": "Some of these results are doubtful; see the notes after them.", "structure": {"cell": {"a": 4.467, "c": 6.325}, "sites": [["Ta", "1a", 0, 0, 0], ["V", "1d", 0.5, 0.5, 0.5], ["W", "1b", 0, 0, 0.5], ["W", "1c", 0.5, 0.5, 0], ["W", "4i", 0, 0.5, 0.2548]], "relaxed_in": "r²SCAN", "starting_structure": "a calculated one from the Open Quantum Materials Database"}, "values": {"sites": null}, "ground_state": {"method": "r²SCAN", "program": "dft", "energy_above_hull_meV_per_atom": 14, "magnetic_order": "none"}, "notes_on_the_results": {"notes": ["The gradients are for atoms at rest. Vzz is the tensor's principal value of largest size, in 10²¹ V/m², and η its asymmetry. C_Q is the size of eQVzz/h, for ⁵¹V, which has spin 7/2 and Q = −52 mb (Stone, IAEA, INDC(NDS)-0833, 2021). A site's number counts its element's sites in the structure's order. None is given as a value, since a gradient at V didn't settle.", "The gradient at V didn't settle, since its Vzz of about −0.20 changes by 0.07 on a coarser mesh of k-points.", "Vzz at other sites: Ta +0.60, W1 −3.39, W2 +3.39, W3 −0.77.", "At another element's site that isn't called unsure, a coarser mesh of k-points may change the gradient by up to a quarter, or by 0.04 × 10²¹ V/m² where it is small."]}, "run_times": {"this_property": ["r²SCAN single point with electric field gradients (8 atoms, 2,916 k-points): 14 s on 16 vCPUs (AMD EPYC).", "r²SCAN single point with electric field gradients (8 atoms, 1,372 k-points): 26 s on 4 vCPUs (AMD EPYC).", "Together these used 5.5 vCPU-minutes."]}}